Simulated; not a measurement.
{"series": "Mo through openings in monolayer 1H-WS₂", "what_changes": "the opening", "about": "These values are gathered from the members' own records, and the series may have further members that aren't given here. A pair of members is compared in the methods that have both. The methods disagree on it if two put it in opposite orders, each by more than any stated margin, and it's otherwise too close to tell if one is within that margin. Signs are counted likewise. A percentage is null where the mean size is within the margin. Agreement between methods doesn't show that they're right.", "quantities": [{"quantity": "the barrier for one neutral atom to pass through, from where it lands on the upper face (0 where it falls into the opening; a low one can hide a deep trap, as it leaves out the energy to get away), in eV", "methods_and_checks": ["Plane-wave PAW DFT in our DFT code, on a neutral, free-standing sheet. r²SCAN+rVV10 (in TaS₂ and NbS₂, rev-vdW-DF2) relaxed the minima and paths, which the learned potential PET-MAD-S 1.6 proposed, and the other functionals are single points at its structures. The barriers are unchecked, as we found no measured one for a metal's passage through a known opening. Against related measurements, mostly on supported sheets or bulk crystals, r²SCAN+rVV10 missed two of our marks. Taking a top under the free atom's energy plus 0.3 eV as passable, it gave 4 of 5 reported outcomes (3 of them inferred with DFT's help), but not the only one that was blocked, Au at bilayer silica. For K on graphene it gave a binding 46% (0.46 eV) stronger, and a height just over 7% lower, than those on graphite, against marks of 25% and 7%. It met our marks on 6 bond lengths in graphene's holes (1.2% off on average; 4 are EXAFS fits of N-doped carbon powders) and on adatoms' sites and magnetism (5 of 6 right, but not Co's site). The search can miss a lower path or minimum. A second one, with other random starts and twice the effort, moved 5 of 58 random cases' barriers by over 0.1 eV: one down by 0.4 eV (53%), and four up by 8 to 14%. Another learned potential led DFT to a barrier over 0.1 eV lower in 2 of 27 (by 4 to 5%), and to such a deeper minimum in 1 of 28 (by 7% of its binding). Cells about twice as large moved 10 barriers by 0.05 eV on average (1.5% of their mean, but 45% of the smallest), and their binding energies by up to 7%, though the cases that depend most on the k-mesh weren't among them. In 4 cases VASP, on the same structures, differed by up to 0.02 eV in the barrier (at most 8%) and up to 0.13 eV in the binding energy (29% of that one)."], "members": [{"member": "O in place of one S of the upper face", "note": "On the way from below the atom meets a trap, out of which it has to climb about 4.2 eV in r²SCAN+rVV10, more than the barrier from that side. In r²SCAN+rVV10 the cell's moment is 4 μB at the upper landing and 0 at the top, so the barrier assumes that the spin changes freely on the way.", "r²SCAN+rVV10": 3.28, "HSE06+rVV10": 3.23, "rev-vdW-DF2": 2.87, "RPBE": 3.39}, {"member": "no defect", "note": "In r²SCAN+rVV10 the cell's moment is 6 μB at the upper landing and 0 at the top, so the barrier assumes that the spin changes freely on the way.", "r²SCAN+rVV10": 3.12, "HSE06+rVV10": 2.86, "rev-vdW-DF2": 2.4, "RPBE": 3.23}, {"member": "one S vacancy in the upper face", "note": "On the way from below the atom meets a trap, out of which it has to climb about 3.7 eV in r²SCAN+rVV10, more than the barrier from that side. In r²SCAN+rVV10 the cell's moment is 2 μB at the upper landing and 0 at the top, so the barrier assumes that the spin changes freely on the way.", "r²SCAN+rVV10": 4.87, "HSE06+rVV10": 4.95, "rev-vdW-DF2": 4.58, "RPBE": 5.0}, {"member": "one W vacancy", "note": "From above the atom relaxes as far as it does from below, so no barrier was found on the way in. What holds it back is the depth of its minimum. In r²SCAN+rVV10 the opening holds the atom 12.3 eV more tightly than the perfect sheet does, so getting away costs more than passing.", "r²SCAN+rVV10": 0.0}, {"member": "two S vacancies, one in each face and as close as they can be", "note": "In r²SCAN+rVV10 the cell's moment is 2 μB at the upper landing and 0 at the top, so the barrier assumes that the spin changes freely on the way.", "r²SCAN+rVV10": 3.37, "HSE06+rVV10": 3.44, "rev-vdW-DF2": 3.18, "RPBE": 3.55}, {"member": "two neighbouring S vacancies in the upper face", "note": "In r²SCAN+rVV10 the cell's moment is 2 μB at the upper landing and 0 at the top, so the barrier assumes that the spin changes freely on the way.", "r²SCAN+rVV10": 4.28, "HSE06+rVV10": 4.28, "rev-vdW-DF2": 4.0, "RPBE": 4.39}, {"member": "a vacancy of one W and three of its S neighbours (cut from the upper face)", "note": "In r²SCAN+rVV10 the cell's moment is 0 μB at the upper landing and 2 at the top, so the barrier assumes that the spin changes freely on the way. In r²SCAN+rVV10 the opening holds the atom 6.5 eV more tightly than the perfect sheet does, so getting away costs more than passing. The top is a crossing of two electronic states, and not a smooth saddle. Other functionals would put that crossing elsewhere, so their single points there are probably too low.", "r²SCAN+rVV10": 0.15, "HSE06+rVV10": 0.21, "rev-vdW-DF2": 0.13, "RPBE": 0.06}, {"member": "two neighbouring empty S columns", "note": "In r²SCAN+rVV10 the opening holds the atom 3.3 eV more tightly than the perfect sheet does, so getting away costs more than passing.", "r²SCAN+rVV10": 2.12, "HSE06+rVV10": 2.09, "rev-vdW-DF2": 2.1, "RPBE": 2.3}, {"member": "a vacancy of one W and all its six S neighbours", "note": "In r²SCAN+rVV10 the cell's moment is 2 μB at the upper landing and 0 at the top, so the barrier assumes that the spin changes freely on the way. In r²SCAN+rVV10 the opening holds the atom 6.0 eV more tightly than the perfect sheet does, so getting away costs more than passing. ", "r²SCAN+rVV10": 0.34, "HSE06+rVV10": 0.28, "rev-vdW-DF2": 0.41, "RPBE": 0.42}], "agreement": {"margin": 0.1, "all methods": {"on_each_member's_sign": {"agree": 7, "disagree": 0, "too_close_to_tell": 1}, "on_each_pair's_order": {"agree": 26, "disagree": 0}}, "HSE06+rVV10 against r²SCAN+rVV10": {"on_each_member's_sign": {"agree": 8, "disagree": 0}, "on_each_pair's_order": {"agree": 26, "disagree": 0}, "mean_difference": -0.0238, "mean_absolute_difference_as_percent_of_the_mean_size": 2.8, "mean_absolute_difference_in_changes_between_members_as_percent_of_their_mean_size": 6.0}, "rev-vdW-DF2 against r²SCAN+rVV10": {"on_each_member's_sign": {"agree": 8, "disagree": 0}, "on_each_pair's_order": {"agree": 27, "disagree": 0, "too_close_to_tell": 1}, "mean_difference": -0.233, "mean_absolute_difference_as_percent_of_the_mean_size": 9.3, "mean_absolute_difference_in_changes_between_members_as_percent_of_their_mean_size": 14.8}, "RPBE against r²SCAN+rVV10": {"on_each_member's_sign": {"agree": 7, "disagree": 0, "too_close_to_tell": 1}, "on_each_pair's_order": {"agree": 27, "disagree": 0, "too_close_to_tell": 1}, "mean_difference": 0.101, "mean_absolute_difference_as_percent_of_the_mean_size": 4.6, "mean_absolute_difference_in_changes_between_members_as_percent_of_their_mean_size": 4.3}}}, {"quantity": "the atom's binding energy in the deepest minimum that was found at the opening with the sheet's atoms in their places, from the free atom (positive where it binds), in eV", "methods_and_checks": ["Plane-wave PAW DFT in our DFT code, on a neutral, free-standing sheet. r²SCAN+rVV10 (in TaS₂ and NbS₂, rev-vdW-DF2) relaxed the minima and paths, which the learned potential PET-MAD-S 1.6 proposed, and the other functionals are single points at its structures. The barriers are unchecked, as we found no measured one for a metal's passage through a known opening. Against related measurements, mostly on supported sheets or bulk crystals, r²SCAN+rVV10 missed two of our marks. Taking a top under the free atom's energy plus 0.3 eV as passable, it gave 4 of 5 reported outcomes (3 of them inferred with DFT's help), but not the only one that was blocked, Au at bilayer silica. For K on graphene it gave a binding 46% (0.46 eV) stronger, and a height just over 7% lower, than those on graphite, against marks of 25% and 7%. It met our marks on 6 bond lengths in graphene's holes (1.2% off on average; 4 are EXAFS fits of N-doped carbon powders) and on adatoms' sites and magnetism (5 of 6 right, but not Co's site). The search can miss a lower path or minimum. A second one, with other random starts and twice the effort, moved 5 of 58 random cases' barriers by over 0.1 eV: one down by 0.4 eV (53%), and four up by 8 to 14%. Another learned potential led DFT to a barrier over 0.1 eV lower in 2 of 27 (by 4 to 5%), and to such a deeper minimum in 1 of 28 (by 7% of its binding). Cells about twice as large moved 10 barriers by 0.05 eV on average (1.5% of their mean, but 45% of the smallest), and their binding energies by up to 7%, though the cases that depend most on the k-mesh weren't among them. In 4 cases VASP, on the same structures, differed by up to 0.02 eV in the barrier (at most 8%) and up to 0.13 eV in the binding energy (29% of that one)."], "members": [{"member": "O in place of one S of the upper face", "note": "In r²SCAN+rVV10 a minimum with an atom of the sheet out of its place lies 0.37 eV deeper.", "r²SCAN+rVV10": 1.56, "HSE06+rVV10": 1.52, "rev-vdW-DF2": 2.41, "RPBE": 1.15}, {"member": "no defect", "note": "In r²SCAN+rVV10 a minimum with an atom of the sheet out of its place lies 1.32 eV deeper.", "r²SCAN+rVV10": 0.81, "HSE06+rVV10": 0.79, "rev-vdW-DF2": 0.98, "RPBE": 0.31}, {"member": "one S vacancy in the upper face", "r²SCAN+rVV10": 3.53, "HSE06+rVV10": 3.72, "rev-vdW-DF2": 4.08, "RPBE": 2.98}, {"member": "one W vacancy", "r²SCAN+rVV10": 13.1, "HSE06+rVV10": 13.76, "rev-vdW-DF2": 13.55, "RPBE": 12.24}, {"member": "two S vacancies, one in each face and as close as they can be", "r²SCAN+rVV10": 3.27, "HSE06+rVV10": 3.49, "rev-vdW-DF2": 3.88, "RPBE": 2.78}, {"member": "two neighbouring S vacancies in the upper face", "r²SCAN+rVV10": 3.95, "HSE06+rVV10": 4.01, "rev-vdW-DF2": 4.57, "RPBE": 3.48}, {"member": "a vacancy of one W and three of its S neighbours (cut from the upper face)", "note": "The top is a crossing of two electronic states, and not a smooth saddle. Other functionals would put that crossing elsewhere, so their single points there are probably too low.", "r²SCAN+rVV10": 7.32, "HSE06+rVV10": 7.42, "rev-vdW-DF2": 8.17, "RPBE": 7.1}, {"member": "two neighbouring empty S columns", "r²SCAN+rVV10": 4.1, "HSE06+rVV10": 4.12, "rev-vdW-DF2": 4.87, "RPBE": 3.66}, {"member": "a vacancy of one W and all its six S neighbours", "r²SCAN+rVV10": 6.82, "HSE06+rVV10": 6.79, "rev-vdW-DF2": 7.55, "RPBE": 6.59}], "agreement": {"margin": 0.1, "all methods": {"on_each_member's_sign": {"agree": 9, "disagree": 0}, "on_each_pair's_order": {"agree": 36, "disagree": 0}}, "HSE06+rVV10 against r²SCAN+rVV10": {"on_each_member's_sign": {"agree": 9, "disagree": 0}, "on_each_pair's_order": {"agree": 36, "disagree": 0}, "mean_difference": 0.129, "mean_absolute_difference_as_percent_of_the_mean_size": 3.0, "mean_absolute_difference_in_changes_between_members_as_percent_of_their_mean_size": 5.5}, "rev-vdW-DF2 against r²SCAN+rVV10": {"on_each_member's_sign": {"agree": 9, "disagree": 0}, "on_each_pair's_order": {"agree": 36, "disagree": 0}, "mean_difference": 0.622, "mean_absolute_difference_as_percent_of_the_mean_size": 12.6, "mean_absolute_difference_in_changes_between_members_as_percent_of_their_mean_size": 6.0}, "RPBE against r²SCAN+rVV10": {"on_each_member's_sign": {"agree": 9, "disagree": 0}, "on_each_pair's_order": {"agree": 36, "disagree": 0}, "mean_difference": -0.463, "mean_absolute_difference_as_percent_of_the_mean_size": 9.4, "mean_absolute_difference_in_changes_between_members_as_percent_of_their_mean_size": 5.1}}}]}